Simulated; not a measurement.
{"formula": "Li2TlInTe4", "space_group": "I-4", "property": "refractive index and optical absorption", "method": {"name": "r²SCAN with spin–orbit coupling, by independent particles, with the shift that would give HSE06's gap without the coupling, and without excitons, local fields or phonons", "program": "dft", "known_error": "In our tests it missed 15 measured gaps of compounds of Tl, Pb or Bi by 0.4 eV on average, mostly too low, and eight refractive indices were 4% too high."}, "notes": ["Each transition is smeared by 0.1 eV, which limits how well an onset is placed.", "The remaining notes are on the crystal's structure and ground state.", "The gap in r²SCAN+rVV10 is typically 20 to 30% too narrow, by our tests.", "With spin–orbit coupling a gap in r²SCAN+rVV10 is usually too narrow, so it needn't be nearer the real one than the gap without."], "values": {"refractive_index_at_long_wavelengths": 2.77, "electronic_permittivity": 7.68, "refractive_index_at_589_nm": 3.57, "refractive_index_at_589_nm_by_polarisation": {"across c": 3.58, "along c": 3.55}, "birefringence_at_long_wavelengths": 0.0, "birefringence_at_589_nm": 0.028, "abbe_number": null, "onset_of_direct_absorption_at_1_per_μm_eV": 1.51, "onset_above_band_gap_eV": 0.08, "onset_of_direct_absorption_at_10_per_μm_eV": 2.02, "direct_absorption_at_589_nm_per_μm": 15, "efficiency_of_an_ideal_solar_cell_0.5_μm_thick_by_direct_absorption_percent": 29.8}, "structure": {"cell": {"a": 6.456, "c": 12.732}, "sites": [["Li", "2a", 0, 0, 0], ["Li", "2c", 0, 0.5, 0.25], ["Tl", "2b", 0, 0, 0.5], ["In", "2d", 0, 0.5, 0.75], ["Te", "8g", 0.2376, 0.2451, 0.1272]], "relaxed_in": "r²SCAN+rVV10", "starting_structure": "a calculated one from the Open Quantum Materials Database"}, "ground_state": {"method": "r²SCAN+rVV10", "program": "dft", "energy_above_hull_meV_per_atom": 49, "magnetic_order": "none"}, "notes_on_the_results": {"notes": ["Every transition is moved up by 0.38 eV, which without the coupling would make the least direct gap 1.71 eV, as in HSE06. The coupling narrows r²SCAN's least direct gap by 0.25 eV, to 1.08 eV, which the shift makes 1.46 eV. It narrows r²SCAN's band gap by 0.23 eV, and the same change turns the 1.66 eV in HSE06 into 1.43 eV.", "The polarisations' onsets lie close together: their spread, from where one reaches 1 per μm to where all do, is 0.02 eV.", "Up to 8 eV, the mean ε₂, smoothed by 0.1 eV, has peaks of 6.8 at 2.3 eV, 7.1 at 3.4 eV and 8.3 at 5.6 eV.", "Light of 589 nm lies above the direct gap, so the index there is the real part of a complex one, which we haven't tested and which can change fast with the wavelength. The mean index doesn't rise from 656 nm to 486, where it is 3.37 and 2.93, so it has no Abbe number.", "Sunlight (AM1.5G) offers 31.6 mA/cm² above the band gap of 1.43 eV, of which a film 500 nm thick on a mirror, with no reflection at its front, absorbs 28.6. With only the radiative loss of a perfect absorber with that gap, a film's efficiency would be 29.8%.", "Without the coupling, by the same functional and shift, absorption would reach 1 per μm at 1.75 eV, which is 0.09 eV above its band gap of 1.66 eV; at 589 nm the absorption would be 8.3 per μm and the index 3.58; a film's efficiency would be 26.4%."]}, "run_times": {"this_property": ["r²SCAN single point, 2 runs (8 atoms): 7 s (32 k-points) and 16 s (128 k-points) on 4 vCPUs (Intel Xeon).", "r²SCAN single point with band energies, 2 runs (8 atoms, 32 k-points): 17 s (bands at 16 k-points) and 31 s (bands at 49 k-points) on 4 vCPUs (Intel Xeon).", "HSE06 single point with band energies (8 atoms, 75 k-points, bands at 3 k-points): 28 s on 16 vCPUs (Intel Xeon).", "r²SCAN+SOC single point with band energies (8 atoms, 32 k-points, with a search for the band edges over many further k-points): 21 s on 16 vCPUs (Intel Xeon).", "r²SCAN+SOC single point with independent-particle optics (8 atoms, 5×5×5 k-mesh, 15×15×15 k-mesh for the optics, 190 bands): 3.8 min on 16 vCPUs (AMD EPYC).", "r²SCAN single point with independent-particle optics (8 atoms, 5×5×5 k-mesh, 15×15×15 k-mesh for the optics, 95 bands): 2.1 min on 16 vCPUs (Intel Xeon).", "r²SCAN single point with independent-particle optics (8 atoms, 75 k-points, 95 bands, k·p interpolation between the k-points): 70 s on 4 vCPUs (Intel Xeon).", "Together these used 1.9 vCPU-hours."]}}